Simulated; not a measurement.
{"series": "Responses to fields and strains: Fluorite oxides with 3 La on cation sites and 3 P on cation sites, in a cell of 32 formula units, stress-free", "what_changes": "the host", "about": "These values are gathered from the members' own records, and the series may have further members that aren't given here. A pair of members is compared in the methods that have both. The methods disagree on it if two put it in opposite orders, each by more than any stated margin, and it's otherwise too close to tell if one is within that margin. Signs are counted likewise. A percentage is null where the mean size is within the margin. Agreement between methods doesn't show that they're right.", "quantities": [{"quantity": "the tetragonal phase's mean static permittivity", "methods_and_checks": ["DFT, for one domain at 0 K, from structures that the learned potential PET-MAD proposed. Each functional has its own relaxations. Against measurements, the static permittivity of stress-free cells in r²SCAN+rVV10 had errors of −31 to +145% (8 values) in HfO2 and its alloys and −11 to +27% (6 values) in ZrO2 and its alloys."], "members": [{"member": "Hf0.5Zr0.5O2", "note": "In every method the tetragonal cell has distorted with the cell's own period, and only 35 to 58% of the Hf and Zr that could have eight bonds keep them. That can halve its permittivity.", "r²SCAN+rVV10": 32.5, "r²SCAN": 32.6, "PBEsol": 36.4, "LDA": 32.2}, {"member": "HfO2", "note": "In every method the tetragonal cell has distorted with the cell's own period, and only 27 to 54% of the Hf and Zr that could have eight bonds keep them. That can halve its permittivity.", "r²SCAN+rVV10": 30.2, "r²SCAN": 30.0, "PBEsol": 34.0, "LDA": 31.6}], "agreement": {"margin": 0.3, "all methods": {"on_each_member's_sign": {"agree": 2, "disagree": 0}, "on_each_pair's_order": {"agree": 1, "disagree": 0}}, "r²SCAN against r²SCAN+rVV10": {"on_each_member's_sign": {"agree": 2, "disagree": 0}, "on_each_pair's_order": {"agree": 1, "disagree": 0}, "mean_difference": -0.05, "mean_absolute_difference_as_percent_of_the_mean_size": 0.5, "mean_absolute_difference_in_changes_between_members_as_percent_of_their_mean_size": 13.0}, "PBEsol against r²SCAN+rVV10": {"on_each_member's_sign": {"agree": 2, "disagree": 0}, "on_each_pair's_order": {"agree": 1, "disagree": 0}, "mean_difference": 3.85, "mean_absolute_difference_as_percent_of_the_mean_size": 12.3, "mean_absolute_difference_in_changes_between_members_as_percent_of_their_mean_size": 4.3}, "LDA against r²SCAN+rVV10": {"on_each_member's_sign": {"agree": 2, "disagree": 0}, "on_each_pair's_order": {"agree": 1, "disagree": 0}, "mean_difference": 0.55, "mean_absolute_difference_as_percent_of_the_mean_size": 2.7, "mean_absolute_difference_in_changes_between_members_as_percent_of_their_mean_size": 73.9}}}, {"quantity": "the monoclinic phase's mean static permittivity", "methods_and_checks": ["DFT, for one domain at 0 K, from structures that the learned potential PET-MAD proposed. Each functional has its own relaxations. Against measurements, the static permittivity of stress-free cells in r²SCAN+rVV10 had errors of −31 to +145% (8 values) in HfO2 and its alloys and −11 to +27% (6 values) in ZrO2 and its alloys."], "members": [{"member": "Hf0.5Zr0.5O2", "r²SCAN+rVV10": 21.7, "r²SCAN": 22.6, "PBEsol": 22.7, "LDA": 20.7, "HSE06": 22.5}, {"member": "HfO2", "r²SCAN+rVV10": 19.1, "r²SCAN": 20.7, "PBEsol": 20.0, "LDA": 18.7}], "agreement": {"margin": 0.2, "all methods": {"on_each_member's_sign": {"agree": 2, "disagree": 0}, "on_each_pair's_order": {"agree": 1, "disagree": 0}}, "r²SCAN against r²SCAN+rVV10": {"on_each_member's_sign": {"agree": 2, "disagree": 0}, "on_each_pair's_order": {"agree": 1, "disagree": 0}, "mean_difference": 1.25, "mean_absolute_difference_as_percent_of_the_mean_size": 6.1, "mean_absolute_difference_in_changes_between_members_as_percent_of_their_mean_size": 26.9}, "PBEsol against r²SCAN+rVV10": {"on_each_member's_sign": {"agree": 2, "disagree": 0}, "on_each_pair's_order": {"agree": 1, "disagree": 0}, "mean_difference": 0.95, "mean_absolute_difference_as_percent_of_the_mean_size": 4.7, "mean_absolute_difference_in_changes_between_members_as_percent_of_their_mean_size": 3.8}, "LDA against r²SCAN+rVV10": {"on_each_member's_sign": {"agree": 2, "disagree": 0}, "on_each_pair's_order": {"agree": 1, "disagree": 0}, "mean_difference": -0.7, "mean_absolute_difference_as_percent_of_the_mean_size": 3.4, "mean_absolute_difference_in_changes_between_members_as_percent_of_their_mean_size": 23.1}}}]}